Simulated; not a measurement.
{"formula": "Ag2SbSeS2", "space_group": "Cmc2_1", "property": "band gap", "method": {"name": "HSE06, without phonons or spin–orbit coupling, but for the values that name the coupling", "program": "dft", "known_error": "In our tests HSE06 closed several narrow gaps, of up to 0.3 eV, and an optical one of 0.75 eV. A zero can also be false where the real crystal has a lower symmetry."}, "notes": ["The calculation keeps the crystal's symmetry, so it could miss a gap that needs orbitals or charges to order, or atoms to pair."], "structure": {"cell": {"a": 11.975, "b": 6.86, "c": 7.395}, "sites": [["Ag", "8b", 0.182, 0.2028, 0], ["Sb", "4a", 0, 0.2875, 0.4593], ["Se", "4a", 0, 0.3625, 0.85], ["S", "8b", 0.1624, 0.1339, 0.3295]], "relaxed_in": "r²SCAN+rVV10", "starting_structure": "a calculated one from the Alexandria database"}, "values": {"band_gap_eV": 0.0, "band_gap_with_spin_orbit_eV": 0.0}, "ground_state": {"method": "r²SCAN+rVV10", "program": "dft", "energy_above_hull_meV_per_atom": 119, "band_gap_eV": 0.0, "band_gap_with_spin_orbit_eV": 0.0, "magnetic_order": "none"}, "notes_on_the_results": {"notes": ["When HSE06 is made self-consistent with spin–orbit coupling, there is still no gap."]}, "run_times": {"this_property": ["HSE06 single point with band energies (12 atoms, 48 k-points, bands at 8 k-points): 49 s on 16 vCPUs (AMD EPYC).", "HSE06 single point (12 atoms, 48 k-points): 22 s on 16 vCPUs (AMD EPYC).", "r²SCAN+SOC single point with band energies (12 atoms, 90 k-points, with a search for the band edges over many further k-points): 47 s on 16 vCPUs (AMD EPYC).", "HSE06+SOC single point with band energies (12 atoms, 48 k-points, bands at 4 k-points): 4.2 min on 32 vCPUs (AMD EPYC).", "r²SCAN single point (12 atoms, 36 k-points): 8 s on 4 vCPUs (AMD EPYC).", "r²SCAN single point (12 atoms, 300 k-points): 17 s on 16 vCPUs (AMD EPYC).", "r²SCAN single point with band energies (12 atoms, 144 k-points, bands at 137 k-points): 21 s on 16 vCPUs (AMD EPYC).", "Together these used 2.9 vCPU-hours."]}}